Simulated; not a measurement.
{"material": "amorphous Si₅₄Na₃₀Al₁₆ oxide", "nominal_atomic_percent": {"Al": 6.48, "Na": 12.15, "O": 59.51, "Si": 21.86}, "how_its_cells_were_made": "The learned potential PET-MAD-S 1.6 cooled 6 melts of about 100 atoms (starting temperature 3600 to 4200 K) at 79 to 93 K/ps, with its pressure corrected to DFT's, to 45% of their starting temperature, and then to 300 K in a few ps. VASP, in r²SCAN+rVV10 without spin, then relaxed each glass's atoms and volume at 0 K. Springs kept the hot anions from pairing. So fast a quench leaves more disorder than a real glass has, and the composition may really crystallise or unmix.", "cell": "Number 1 of 6. One cell's values scatter about the glass's.", "atoms_in_the_cell": {"Al": 6, "Na": 12, "O": 59, "Si": 22}, "structure": {"method": "A learned potential's quench, last relaxed in r²SCAN+rVV10 by our DFT code.", "cubic_cell_side_angstrom": 11.167, "positions_angstrom": {"Al": [[4.79, 3.12, 1.66], [3.09, 5.53, 2.37], [7.08, 8.16, 1.99], [6.32, 0.31, 8.53], [3.37, 1.75, 3.97], [10.63, 0.2, 7.13]], "Na": [[9.74, 8.69, 4.5], [6.89, 2.82, 5.28], [1.97, 1.93, 1.3], [2.91, 8.89, 3.53], [0.81, 7.18, 1.54], [1.11, 1.95, 9.15], [1.53, 9.85, 10.94], [4.07, 9.54, 8.83], [4.36, 10.81, 1.13], [8.4, 10.01, 10.0], [2.75, 4.58, 10.43], [7.38, 3.86, 0.27]], "O": [[10.18, 1.7, 7.93], [2.25, 9.26, 5.97], [1.22, 0.28, 7.06], [10.95, 8.24, 6.54], [10.92, 3.54, 3.15], [1.82, 6.69, 5.87], [5.03, 0.32, 9.79], [1.43, 5.43, 2.97], [10.79, 9.94, 1.28], [3.55, 8.89, 10.83], [10.2, 10.06, 8.27], [8.95, 10.68, 3.09], [0.08, 0.53, 3.25], [9.11, 2.82, 1.51], [4.73, 1.83, 5.11], [7.28, 8.7, 3.68], [7.94, 3.2, 7.87], [6.54, 9.7, 8.58], [2.55, 0.32, 4.64], [1.79, 7.89, 8.21], [5.49, 2.5, 0.17], [5.45, 10.47, 4.7], [3.5, 4.24, 1.32], [6.53, 4.83, 9.48], [6.47, 8.56, 6.19], [9.06, 1.95, 4.06], [9.07, 2.7, 10.18], [2.21, 3.02, 3.88], [8.43, 4.43, 3.51], [4.19, 5.55, 8.7], [0.12, 1.73, 0.08], [5.49, 8.59, 1.43], [10.58, 7.52, 9.07], [8.52, 8.13, 7.65], [2.9, 4.41, 6.76], [9.92, 11.08, 5.54], [6.46, 5.79, 4.41], [3.96, 5.46, 3.86], [3.13, 2.27, 10.07], [5.1, 6.64, 10.9], [3.27, 7.12, 1.65], [5.59, 2.43, 8.79], [7.92, 0.77, 8.99], [4.86, 7.96, 4.26], [6.18, 4.03, 2.34], [5.67, 4.21, 6.99], [4.13, 1.7, 2.41], [7.39, 6.41, 2.0], [1.34, 6.36, 10.5], [4.6, 6.39, 6.24], [6.35, 0.67, 6.81], [2.11, 10.62, 1.82], [0.62, 9.01, 3.46], [0.81, 5.48, 7.97], [8.95, 0.44, 0.53], [8.26, 9.11, 1.06], [0.62, 4.45, 5.42], [3.87, 11.06, 6.82], [6.21, 7.19, 8.48]], "Si": [[8.82, 2.06, 8.7], [9.84, 0.5, 4.05], [5.1, 0.45, 5.84], [4.29, 7.85, 0.6], [4.96, 6.38, 4.65], [10.06, 8.51, 7.9], [6.08, 8.98, 4.68], [4.66, 1.89, 10.08], [4.3, 5.1, 7.13], [7.06, 5.2, 3.0], [1.07, 4.13, 3.86], [9.38, 3.2, 3.05], [1.5, 5.23, 6.51], [6.46, 3.67, 8.31], [9.75, 1.88, 0.3], [1.43, 8.06, 6.62], [0.73, 10.31, 2.54], [9.22, 10.32, 1.51], [6.93, 8.43, 7.71], [5.52, 6.14, 9.46], [0.88, 6.75, 9.07], [2.39, 10.9, 6.1]]}}, "density": {"method": "The volume that VASP's r²SCAN+rVV10 gave after the learned potential's quench.", "known_error": "It was 4% from the measured density (root mean square) in 45 oxide glasses and dense films.", "g_per_cm3": 2.38}, "thermal_conductivity": {"method": "Calculated by the harmonic theory of Allen and Feldman, in r²SCAN+rVV10 without spin, by our plane-wave PAW DFT code. That relaxed the cell's atoms again at its volume, to 0.003 eV/Å, and found its force constants by perturbation theory, at 500 eV and Γ. They were interpolated to 4×4×4 wavevectors, with the long-ranged forces of the Born charges. A mode's diffusivity sums its couplings to the others by the heat flux, and we gave that sum's delta function a Gaussian's standard deviation of 1.3 meV, which is four spacings of the lower half of the modes. The modes have Bose–Einstein statistics, and the structure is frozen at every temperature. Anharmonicity, the long free paths of sound waves, any electrons' heat and a film's interfaces are left out.", "known_error": "It usually reads low, and it failed its check on films. For about 55 bulk oxide glasses at room temperature, it gave a median 0.8 of the measured value, and 0.65 to 1.1 for eight in ten. About a quarter of those were measured as diffusivities, which we multiplied by our own heat capacities. For 19 oxide and nitride films the median was 0.8 too, but that range was 0.5 to 1.6, and it predicted the changes between one laboratory's films no better than assuming none. In–Zn and In–Ga–Zn oxides read 0.45 to 0.75, and no oxide of Hf or Zr could be checked. Other temperatures are nearly unchecked, and the cold values can be much lower still, as Si₃N₄'s was at 100 K.", "at_300_k_w_per_m_k": 0.787, "along_x_y_and_z_at_300_k_w_per_m_k": [0.78, 0.79, 0.789], "by_temperature_w_per_m_k": {"100 K": 0.415, "150 K": 0.564, "200 K": 0.664, "250 K": 0.734, "300 K": 0.787, "400 K": 0.857, "500 K": 0.901, "600 K": 0.929}}, "dielectric_response": {"method": "Perturbation theory in r²SCAN+rVV10 by our DFT code, on a shifted 2×2×2 mesh, with the ions' part from the harmonic modes at Γ. One soft mode can dominate that part in a cell.", "known_error": "These weren't themselves checked against measurements. In 356 oxide cells both constants were a median 2% above those of a method in VASP, whose static constant erred by about 25% against measured oxides. That one was 1.6 to 1.8 times too high for five of nine films with much La or Zr, and only 0.4 to 0.6 of the four highest measured constants, those of Nb₂O₅, SrTa₂O₆, LaLuO₃ and a bismuth borate.", "electronic_dielectric_constant": 2.23, "static_dielectric_constant": 6.08, "mean_born_charges_e": {"Al": 2.59, "Na": 1.09, "O": -1.61, "Si": 3.01}}, "run_times": ["r²SCAN+rVV10 relaxation, perturbation theory with a field and Allen–Feldman sums in our DFT code (99 atoms): 449 s on 16 vCPUs (AMD EPYC)."]}